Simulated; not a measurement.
{"formula": "Cs2AgSbCl6", "space_group": "Fm-3m", "property": "Seebeck coefficient against doping and temperature", "of": {"carriers": "electrons"}, "method": {"name": "Boltzmann equation at a constant relaxation time, on r²SCAN's bands with spin–orbit coupling and without rVV10", "program": "The DFT code and BoltzTraP2 26.3.1", "known_error": "In our only tests with gaps over 1 eV in r²SCAN, on three oxides and TiCoSb, whose gaps reach 2.2 eV, it fell short of all 14 measured coefficients, typically by a third."}, "notes": ["BoltzTraP2 interpolated the bands from 123 k-points that symmetry leaves distinct, and misses further points near the edges by about 1 meV.", "Each mass is that of one parabolic band with as many electrons and the same conductivity or Seebeck coefficient.", "While one sign of carrier conducts, the coefficient depends on how the relaxation time changes with energy, and not on its length. The second set of values has scattering in proportion to the density of states, which in doped crystals missed measurements by more, nearly always falling short, and sometimes had the wrong sign.", "The highest power factor is sought among the dopings of 10¹⁷ to 10²¹ per cm³ that give the coefficient the carriers' own sign, and leave the Fermi level within 0.5 eV of the gap.", "Doping only moves the Fermi level in the static crystal's bands, which is crude at 10²¹ per cm³. Phonon drag and polarons are left out, and whether the crystal can be so doped or so heated isn't calculated.", "The remaining notes are on the crystal's structure and ground state.", "r²SCAN+rVV10 puts Cu's and Ag's filled d levels too high, so such a compound's gap is typically 1 to 2 eV too narrow, and can close."], "structure": {"cell": {"a": 10.616}, "sites": [["Cs", "8c", 0.25, 0.25, 0.25], ["Ag", "4a", 0, 0, 0], ["Sb", "4b", 0.5, 0.5, 0.5], ["Cl", "24e", 0.2512, 0, 0]], "relaxed_in": "r²SCAN+rVV10", "starting_structure": "a measured one from the Crystallography Open Database"}, "values": {"net_doping_per_cm3": [1e+18, 1e+19, 1e+20, 1e+21], "seebeck_coefficient_microvolt_per_K": {"300 K": [-488, -292, -119, -29], "600 K": [-578, -381, -192, -54], "900 K": [-630, -432, -239, -74]}, "seebeck_coefficient_with_scattering_by_density_of_states_microvolt_per_K": {"300 K": [-437, -245, -85, -10], "600 K": [-528, -331, -147, -19], "900 K": [-577, -380, -189, -30]}, "conductivity_over_relaxation_time_1e18_per_ohm_m_s": {"300 K": [0.073, 0.73, 7.1, 60], "600 K": [0.07, 0.7, 6.9, 58], "900 K": [0.067, 0.66, 6.5, 54]}, "undoped_seebeck_coefficient_microvolt_per_K": {"900 K": -49}, "undoped_seebeck_coefficient_with_scattering_by_density_of_states_microvolt_per_K": {"900 K": -216}, "undoped_conductivity_over_relaxation_time_1e18_per_ohm_m_s": {"900 K": 0.00097}, "undoped_carriers_of_each_sign_per_cm3": {"900 K": 7800000000000000.0}, "fermi_level_above_the_conduction_band_bottom_eV": {"300 K": [-0.08, -0.02, 0.07, 0.34], "600 K": [-0.22, -0.1, 0.04, 0.33], "900 K": [-0.38, -0.2, 0.0, 0.32]}, "conductivity_mass_in_electron_masses": {"300 K": [0.39, 0.39, 0.4, 0.47], "600 K": [0.4, 0.4, 0.41, 0.49], "900 K": [0.42, 0.42, 0.43, 0.53]}, "seebeck_mass_in_electron_masses": {"300 K": [0.96, 0.96, 0.96, 0.97], "600 K": [0.96, 0.96, 0.97, 0.92], "900 K": [0.96, 0.96, 0.96, 0.85]}, "highest_power_factor_over_relaxation_time_1e10_W_per_m_K2_s": {"300 K": 10, "600 K": 27, "900 K": 45}, "doping_at_that_power_factor_per_cm3": {"300 K": 8e+19, "600 K": 2e+20, "900 K": 3e+20}, "seebeck_coefficient_at_that_power_factor_microvolt_per_K": {"300 K": -134, "600 K": -140, "900 K": -153}, "gap_of_these_bands_eV": 1.54}, "ground_state": {"method": "r²SCAN+rVV10", "program": "dft", "energy_above_hull_meV_per_atom": 0, "magnetic_order": "none"}, "notes_on_the_results": {"notes": ["The bands have a gap of 1.54 eV, against a gap of 1.58 eV without spin–orbit coupling.", "Within 0.3 eV of their bottom, the conduction bands have minima at L (4 valleys). Valleys with a barrier of under 15 meV between them count as one.", "The undoped values hang on the gap, and the coefficient above all on the assumption that electrons and holes have the same relaxation time. At 900 K they hold only for a perfect crystal, since a real one's defects can outnumber so few carriers. At 300 and 600 K the gap is too wide for the sums to give them."]}, "run_times": {"this_property": ["r²SCAN single point, 2 runs (10 atoms): 5 s (3×3×3 k-mesh) and 6 s (5×5×5 k-mesh) on 4 vCPUs (AMD EPYC).", "r²SCAN single point with band energies, 2 runs (10 atoms, 3×3×3 k-mesh): 8 s (bands at 22 k-points) and 8 s (bands at 14 k-points) on 4 vCPUs (AMD EPYC).", "r²SCAN+SOC single point with band energies, 4 runs (10 atoms, 3×3×3 k-mesh): from 6 s (bands at 10 k-points) to 18 s (bands at 67 k-points) on 16 vCPUs, summing to 50 s.", "BoltzTraP2, band interpolation and Boltzmann transport (10 atoms, 4 bands, 123 irreducible k-points): 4 s on 4 vCPUs (Intel Xeon).", "BoltzTraP2, band interpolation and search for valleys (10 atoms, 4 bands, 123 irreducible k-points): 5 s on 4 vCPUs (AMD EPYC).", "Together these used 16 vCPU-minutes."]}}